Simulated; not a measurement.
{"formula": "Ba2NiPt4Sb3", "space_group": "P-4m2", "property": "relaxed structure and formation energy", "method": {"name": "r²SCAN", "program": "our DFT code", "known_error": "On magnetic metals in our tests, it missed measured formation enthalpies by 0.08 eV per atom and volumes by 2% on average. Its competing phases and elements may have used any of our builds. Put on one zero, their energies agreed within 0.13 meV per atom in nine of ten, but about one magnetic run in fifty ended in another state."}, "notes": ["A learned potential took the relaxation's first steps, and DFT finished it. No distortion of lower symmetry was looked for, except any that an order of spins or orbitals brings, so the crystal may be unstable against one.", "The values with spin–orbit coupling rest on a further run, with no atom moved and the spins started along c. All the others leave it out. In our tests on six compounds, our DFT code and VASP differed by 0.01 eV per atom on average in the coupling's effect on the formation energy.", "The hull is built from a list of measured and predicted phases of these elements, in the same method. Most of those were relaxed by a learned potential and then loosely by DFT, which in a few left the potential's cell as it was.", "In our tests the cohesive energies of 22 transition metals missed by 0.4 eV per atom on average, and a compound carries its elements' errors in proportion.", "The states at the Fermi level are averaged over about 0.1 eV.", "A label such as Pt1 counts that element's sites, in the structure's order.", "Our list of phases has no other structure of this formula, so none was compared.", "r²SCAN can give a metal moments that are too large, or that the real one lacks, and can choose the wrong order."], "caution": "Some of these results are doubtful; see the notes after them.", "structure": {"cell": {"a": 4.7, "c": 10.459}, "sites": [["Ba", "2g", 0, 0.5, 0.2445], ["Ni", "1a", 0, 0, 0], ["Pt", "1c", 0.5, 0.5, 0.5], ["Pt", "1d", 0, 0, 0.5], ["Pt", "2g", 0, 0.5, 0.8863], ["Sb", "1b", 0.5, 0.5, 0], ["Sb", "2g", 0, 0.5, 0.6274]], "relaxed_in": "r²SCAN", "before_relaxation": {"source": "a calculated one from the Alexandria database", "space_group": "P-4m2", "cell": {"a": 4.711, "c": 10.601}, "sites": [["Ba", "2g", 0, 0.5, 0.2427], ["Ni", "1a", 0, 0, 0], ["Pt", "1c", 0.5, 0.5, 0.5], ["Pt", "1d", 0, 0, 0.5], ["Pt", "2g", 0, 0.5, 0.8849], ["Sb", "1b", 0.5, 0.5, 0], ["Sb", "2g", 0, 0.5, 0.6287]]}}, "values": {"formation_energy_eV_per_atom": -0.747, "energy_above_hull_meV_per_atom": 60, "cohesive_energy_eV_per_atom": 4.65, "band_gap_eV": 0.0, "states_at_fermi_level_per_eV_per_atom": 0.46, "unenhanced_sommerfeld_coefficient_mJ_per_K2_per_mol_of_atoms": 1.09, "density_g_per_cm3": 10.63, "volume_Å3_per_atom": 23.11, "magnetic_order": "antiferromagnetic", "kind_of_order_is_decided_in_this_method": true, "net_moment_μB_per_formula_unit": 0.0, "formation_energy_with_spin_orbit_eV_per_atom": -0.717, "band_gap_with_spin_orbit_eV": 0.0, "states_at_fermi_level_with_spin_orbit_per_eV_per_atom": 0.46, "dimensions_of_bonding": 3, "is_polar": false, "nearest_neighbours_Å": {"Ni–Pt": 2.63, "Pt–Sb": 2.63, "Ba–Ni": 3.47}, "neighbours": {"Ba": "2 Ni at 3.47 Å, 6 Sb (2 at 3.47 and 4 at 3.58 Å) and 9 Pt (4 at 3.56, 4 at 3.59 and 1 at 3.75 Å) [1 more Sb at 4.00 Å]", "Ni": "4 Pt at 2.63 Å, 4 Sb at 3.32 Å and 4 Ba at 3.47 Å", "Pt1 and Pt2": "4 Sb at 2.70 Å, 4 Pt at 3.32 Å and 4 Ba at 3.56 Å", "Pt3": "2 Ni at 2.63 Å, 3 Sb (2 at 2.63 and 1 at 2.71 Å) and 5 Ba (4 at 3.59 and 1 at 3.75 Å)", "Sb1": "4 Pt at 2.63 Å, 4 Ni at 3.32 Å and 4 Ba at 3.47 Å", "Sb2": "5 Pt (4 at 2.70 and 1 at 2.71 Å) and 4 Ba at 3.58 Å [1 more Ba at 4.00 Å]"}, "lowest_mixture_of_other_formulas": [{"formula": "BaPt2Sb2", "space_group": "C2/m", "share_of_atoms": 0.567, "formation_energy_eV_per_atom": -0.897, "structure_is_from": "our own calculations"}, {"formula": "BaPtSb", "space_group": "P-6m2", "share_of_atoms": 0.22, "formation_energy_eV_per_atom": -1.094, "structure_is_from": "the Materials Project"}, {"formula": "Ni3Pt", "space_group": "Pm-3m", "share_of_atoms": 0.133, "formation_energy_eV_per_atom": -0.09, "structure_is_from": "the Materials Project"}, {"formula": "BaPt5", "space_group": "P6/mmm", "share_of_atoms": 0.08, "formation_energy_eV_per_atom": -0.566, "structure_is_from": "the Materials Project"}], "energy_above_that_mixture_meV_per_atom": 60}, "notes_on_the_results": {"notes": ["The formation energy is relative to bcc Ba, ferromagnetic fcc Ni, fcc Pt and rhombohedral Sb.", "In its magnetic order, a distortion shifts atoms by up to 0.04 Å, which is averaged out in the structure that is given."]}, "run_times": {"relaxation_and_ground_state": ["The learned potential PET-OMat, first guess at the structure, which DFT may not use (10 atoms): 7 s on 4 vCPUs (Intel Xeon).", "Our DFT code, r²SCAN single point, 4 runs (10 atoms): from 10 s (144 k-points, light settings) to 35 s (200 k-points, spin-polarised, light settings) on 4 vCPUs (AMD EPYC), summing to 93 s.", "Our DFT code, r²SCAN single point, 10 runs (spin-polarised): from 19 s (20 atoms, 72 k-points, light settings) to 1.7 min (40 atoms, 50 k-points, light settings) on 16 vCPUs, summing to 7.1 min.", "Our DFT code, r²SCAN relaxation, 3 runs (spin-polarised): from 20 s (10 atoms, 192 k-points, 4 steps) to 2.0 min (20 atoms, 216 k-points, 4 steps) on 16 vCPUs (AMD EPYC), summing to 3.3 min.", "Our DFT code, r²SCAN single point with band energies (20 atoms, 216 k-points, bands at 107 k-points, spin-polarised): 2.7 min on 16 vCPUs (AMD EPYC).", "Our DFT code, r²SCAN single point with density of states (20 atoms, 54 k-points, 432-point k-mesh for the density of states, spin-polarised): 2.2 min on 16 vCPUs (Intel Xeon).", "Our DFT code, r²SCAN+SOC single point with density of states (20 atoms, 54 k-points, 432-point k-mesh for the density of states): 2.6 min on 16 vCPUs (Intel Xeon).", "Together these used 4.9 vCPU-hours."]}}